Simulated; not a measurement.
{"material": "amorphous SiO₂/largely crystalline HfO₂ with an oxide layer of 50% Al and 50% Dy, at 3.6×10¹⁴ cations/cm²", "family": "thinner and thicker dipole layers between amorphous silica and largely crystalline hafnia", "design": {"dopant": "Al", "codopant": "Dy", "share": 50, "cations": 4}, "added_cations_1e14_per_cm2": {"Al": 1.81, "Dy": 1.81}, "method": "Learned potentials made this structure. NEP89 quenched the two films, and PET-MAD relaxed them, and then, with every mass set to 25 u, melted the middle of the stack at 5000 K, held it at 3200 K for 4.5 ps, cooled it to 1400 K in 9 ps and then to 100 K, and relaxed it. r²SCAN in our DFT code at 500 eV (PAW, Γ point, dipole correction) then relaxed it for up to 12 steps, towards 0.12 eV/Å. Atoms tagged 0 stayed where the potentials put them, and those tagged 2 moved as one body. The undoped stacks' and crystalline oxides' values were calculated beforehand in our DFT code, with the same PAW files. A threshold shift is the vacuum step of a blank, which is the same stack with a layer of HfO₂, less this stack's. The learned potential is poor for open 4f shells, so it melted Y in place of Dy, and only the DFT relaxation tells the two apart. There Dy is trivalent, with its 4f electrons held in the core, so their levels are left out of the gap. The blank's layer has as many cations as this one. What HSE06 adds to the blank is taken from a blank with eight. No cell was tested for whether bonds still join the silica to the hafnia.", "check_against_measurements": "At this dose the method failed its check. With La, Al and Y, mean shifts from the blank were 0.165 V off, where predicting no shift gives 0.166, though the three came out in the measured order. From the stack with no layer, which wasn't the check's zero, they were 0.05 V off. The measured values were interpolated or scaled from other doses, and the other elements and quantities are unchecked at this one. Measured with Al alone, in other stacks: +40 mV for each 10¹⁴/cm² (Suarez-Segovia et al., IEEE Electron Device Letters), and +0.12 V for 0.56 nm of its oxide (Zheng et al., IEEE Transactions on Electron Devices, 2022). Measured with Dy alone, in other stacks: about −0.25 V from a 1 nm cap, of which an unknown share reached the interface (Van Elshocht et al., Journal of Vacuum Science and Technology B 27, 209, 2009).", "limits": "There is no silicon channel, gate metal or fixed charge, and the layer was put at the interface by hand. The potentials have no explicit long-range electrostatics. PET-MAD's energies favour large dipoles more than r²SCAN's do, so it probably exaggerates differences between layers. The slab's free faces can set its gap. The melt's height is fixed by an assumed volume for each oxide, which the added thickness mostly repeats.", "note": "This is one small glass. Its step scatters from glass to glass by 0.6 to 1.2 V, depending on the layer, so only the mean of many is a prediction. A state's shares are as our DFT code divides it among the atoms, and another division would give other shares.", "caution": "Some of these results are doubtful; see the notes after them.", "zero_of_the_shifts": "The blank only adds HfO₂ to HfO₂, which should shift nothing, yet its vacuum step lies 0.21 ± 0.05 V from that of the stack with no layer, for an unknown cause. So the zero of these shifts is unsure by about that much, and those from the blank were mostly more negative than the measured ones. This layer's mean shift is negative from the blank and positive from the stack with no layer, so the calculation doesn't show which way it moves a threshold.", "threshold_shift_of_all_cells_V": {"mean": -0.112, "standard_error": 0.088, "cells": 124, "mean_from_the_stack_with_no_layer": 0.103}, "r2SCAN": {"vacuum_step_hafnia_less_silica_eV": -1.413, "slab_gap_eV": 4.512, "highest_filled_state_shares": {"Si": 0.0, "O": 0.95, "Hf": 0.05, "Al": 0.0, "Dy": 0.0}, "lowest_empty_state_shares": {"Si": 0.0, "O": 0.45, "Hf": 0.53, "Al": 0.0, "Dy": 0.01}, "threshold_shift_V": -0.451, "largest_force_left_eV_per_angstrom": 0.116, "dopants": {"Al": {"effective_coordination_number": 3.93, "oxygen_bond_angstrom": 1.737, "share_of_its_oxygens_on_Si": 0.62, "share_of_its_oxygens_on_Hf": 0.5}, "Dy": {"effective_coordination_number": 5.61, "oxygen_bond_angstrom": 2.341, "share_of_its_oxygens_on_Si": 0.5, "share_of_its_oxygens_on_Hf": 0.6}}, "Si_O_Si_bridges": 42, "oxygens_on_one_Si": 12, "O_O_bonds": 0}, "structure_from_the_learned_potentials": {"cell_angstrom": [10.5, 10.5, 28.0], "elements": "Si O Si O O O O O O Si O O O O Si Si O Si O Si O O O O Si O Si Si O O Si O O Si Si Si O O O Si O Si O O O Si Si Si Si O O O O O O O O O O O Si Si O O Si O O Si O O O O Hf O O O O O O O O O O O Hf Hf Hf O Hf O O O O O Hf Hf O O Hf O Hf O O O Hf O O O O Hf Hf O O Hf O O O O Hf Hf O O Hf Hf O O Hf O O Hf O O O Hf Hf O O O Hf O Hf O Hf O O O O O Al Dy Dy Al O O", "tags": "1110101011001010111000011000011000001001101011011110011011100010000111001111212221121112122211122121222212112221222121112112111221111221122122221111111111", "positions_angstrom": [[6.706, 7.194, 10.865], [10.382, 1.15, 10.505], [2.615, 8.999, 11.561], [9.895, 1.526, 6.369], [7.075, 0.435, 12.722], [2.95, 8.216, 5.647], [3.403, 9.029, 12.961], [3.954, 6.67, 9.072], [9.426, 9.942, 12.217], [2.922, 9.619, 14.385], [7.539, 0.433, 5.6], [5.524, 9.154, 5.572], [1.978, 7.554, 11.413], [8.316, 4.594, 8.012], [6.072, 6.16, 13.575], [4.426, 3.384, 8.895], [1.324, 9.586, 14.766], [7.24, 4.561, 9.264], [2.084, 2.383, 10.637], [0.412, 2.685, 6.912], [1.203, 8.597, 7.558], [1.874, 0.763, 8.536], [1.94, 2.366, 6.496], [7.372, 6.086, 9.895], [1.266, 5.261, 13.058], [10.326, 4.081, 6.347], [7.068, 9.426, 6.042], [8.041, 10.284, 8.642], [0.317, 2.795, 8.541], [5.838, 8.162, 9.916], [0.15, 0.435, 11.941], [9.375, 7.399, 7.592], [2.1, 6.208, 7.141], [9.219, 7.242, 5.975], [4.06, 9.236, 6.302], [2.875, 1.327, 7.346], [7.292, 2.356, 16.985], [3.12, 4.274, 8.566], [8.546, 5.795, 5.65], [7.872, 9.876, 11.741], [5.828, 6.406, 11.982], [1.636, 7.568, 6.368], [7.156, 7.187, 14.19], [5.764, 4.244, 8.542], [7.366, 3.542, 10.521], [3.149, 3.157, 11.558], [8.265, 1.59, 6.478], [4.385, 8.224, 9.281], [0.756, 6.795, 10.706], [4.475, 3.276, 10.546], [7.666, 10.355, 10.194], [0.289, 7.352, 5.442], [3.415, 0.221, 6.303], [0.197, 5.875, 11.93], [3.533, 9.195, 10.264], [9.588, 9.929, 8.306], [0.505, 4.206, 14.035], [2.442, 4.455, 12.193], [6.679, 4.618, 13.713], [7.849, 1.303, 8.056], [10.303, 8.498, 8.356], [2.657, 5.803, 8.616], [1.382, 5.822, 9.592], [7.112, 9.356, 7.674], [8.732, 4.411, 6.469], [4.313, 8.902, 7.853], [8.168, 8.371, 5.441], [1.038, 1.764, 9.554], [1.536, 10.167, 11.703], [10.393, 7.933, 9.904], [4.19, 2.051, 7.992], [7.878, 3.098, 5.976], [3.941, 9.64, 17.179], [8.868, 9.552, 15.605], [0.805, 5.871, 18.872], [4.696, 6.177, 14.365], [0.718, 4.157, 22.558], [5.913, 2.317, 14.599], [4.22, 4.158, 22.558], [0.719, 9.407, 22.559], [9.471, 1.748, 20.549], [3.564, 8.501, 15.43], [4.015, 2.39, 12.701], [7.72, 9.406, 22.558], [8.188, 7.645, 15.814], [3.652, 4.245, 17.035], [5.877, 6.534, 18.302], [4.221, 9.406, 22.559], [2.46, 6.97, 18.422], [5.97, 9.724, 20.739], [5.968, 1.75, 20.549], [9.471, 9.723, 20.738], [9.9, 7.564, 16.977], [6.756, 7.802, 17.08], [0.405, 9.646, 16.503], [2.469, 8.256, 22.129], [4.216, 6.966, 22.496], [10.184, 1.198, 16.457], [9.471, 3.006, 22.131], [8.44, 5.475, 16.15], [4.22, 5.591, 21.028], [7.722, 4.157, 22.559], [7.722, 6.965, 22.499], [4.221, 1.716, 22.506], [9.486, 5.711, 17.993], [2.47, 4.475, 20.74], [4.084, 5.577, 18.881], [3.697, 0.474, 14.683], [9.471, 4.47, 20.736], [5.97, 3.006, 22.132], [9.471, 8.255, 22.13], [7.817, 0.693, 18.901], [0.72, 6.964, 22.503], [4.221, 0.344, 21.033], [2.464, 7.002, 20.545], [2.844, 6.104, 16.591], [0.721, 1.716, 22.504], [4.189, 0.336, 18.901], [7.109, 3.985, 15.678], [10.427, 2.495, 14.768], [2.472, 1.754, 20.551], [5.708, 0.112, 16.76], [9.434, 1.831, 18.339], [2.47, 3.008, 22.133], [0.624, 0.802, 18.886], [4.338, 8.025, 18.269], [2.492, 1.705, 18.44], [5.971, 4.474, 20.741], [5.971, 6.999, 20.547], [5.984, 1.417, 18.299], [7.698, 5.793, 18.901], [9.598, 3.715, 17.935], [4.454, 2.705, 18.099], [7.721, 0.341, 21.031], [0.72, 5.593, 21.029], [8.517, 2.638, 14.633], [5.737, 4.961, 16.858], [7.72, 1.715, 22.501], [0.722, 0.343, 21.032], [1.804, 8.657, 17.651], [7.722, 5.59, 21.029], [9.473, 6.999, 20.547], [5.97, 8.256, 22.129], [2.471, 9.727, 20.742], [1.895, 6.425, 13.949], [7.608, 8.268, 11.694], [3.389, 3.36, 15.335], [2.365, 0.427, 16.923], [4.164, 2.127, 14.444], [7.326, 0.704, 15.17], [6.373, 2.783, 12.252], [3.22, 6.758, 14.985], [1.965, 3.41, 17.734], [0.313, 1.435, 13.207]]}, "structure_after_r2SCAN": {"cell_angstrom": [10.5, 10.5, 28.0], "elements": "Si O Si O O O O O O Si O O O O Si Si O Si O Si O O O O Si O Si Si O O Si O O Si Si Si O O O Si O Si O O O Si Si Si Si O O O O O O O O O O O Si Si O O Si O O Si O O O O Hf O O O O O O O O O O O Hf Hf Hf O Hf O O O O O Hf Hf O O Hf O Hf O O O Hf O O O O Hf Hf O O Hf O O O O Hf Hf O O Hf Hf O O Hf O O Hf O O O Hf Hf O O O Hf O Hf O Hf O O O O O Al Dy Dy Al O O", "tags": "1110101011001010111000011000011000001001101011011110011011100010000111001111212221121112122211122121222212112221222121112112111221111221122122221111111111", "positions_angstrom": [[6.736, 7.09, 10.83], [10.403, 1.132, 10.536], [2.646, 8.902, 11.489], [9.895, 1.526, 6.369], [7.14, 0.232, 12.715], [2.95, 8.216, 5.647], [3.472, 8.806, 12.852], [3.954, 6.67, 9.072], [9.51, 9.831, 12.16], [2.931, 9.309, 14.279], [7.539, 0.433, 5.6], [5.524, 9.154, 5.572], [1.938, 7.496, 11.336], [8.316, 4.594, 8.012], [6.015, 5.863, 13.432], [4.426, 3.384, 8.895], [1.33, 9.243, 14.609], [7.253, 4.486, 9.256], [2.103, 2.341, 10.592], [0.412, 2.685, 6.912], [1.203, 8.597, 7.558], [1.874, 0.763, 8.536], [1.94, 2.366, 6.496], [7.447, 5.983, 9.914], [1.21, 5.096, 12.979], [10.326, 4.081, 6.347], [7.068, 9.426, 6.042], [8.041, 10.284, 8.642], [0.317, 2.795, 8.541], [5.913, 8.08, 9.86], [0.226, 0.353, 11.933], [9.375, 7.399, 7.592], [2.1, 6.208, 7.141], [9.219, 7.242, 5.975], [4.06, 9.236, 6.302], [2.875, 1.327, 7.346], [7.28, 1.989, 16.854], [3.12, 4.274, 8.566], [8.546, 5.795, 5.65], [7.955, 9.73, 11.705], [5.793, 6.294, 11.879], [1.636, 7.568, 6.368], [7.102, 6.849, 14.091], [5.764, 4.244, 8.542], [7.371, 3.403, 10.448], [3.179, 3.044, 11.537], [8.265, 1.59, 6.478], [4.448, 8.194, 9.256], [0.709, 6.732, 10.664], [4.498, 3.243, 10.535], [7.682, 10.299, 10.199], [0.289, 7.352, 5.442], [3.415, 0.221, 6.303], [0.172, 5.745, 11.846], [3.601, 9.151, 10.24], [9.588, 9.929, 8.306], [0.438, 4.037, 13.937], [2.462, 4.32, 12.2], [6.622, 4.314, 13.518], [7.849, 1.303, 8.056], [10.303, 8.498, 8.356], [2.657, 5.803, 8.616], [1.352, 5.79, 9.541], [7.112, 9.356, 7.674], [8.732, 4.411, 6.469], [4.313, 8.902, 7.853], [8.168, 8.371, 5.441], [1.027, 1.75, 9.545], [1.62, 10.115, 11.649], [10.358, 7.904, 9.891], [4.19, 2.051, 7.992], [7.878, 3.098, 5.976], [3.991, 9.199, 17.033], [8.873, 9.146, 15.465], [0.787, 5.385, 18.669], [4.624, 5.811, 14.191], [0.678, 3.658, 22.34], [5.917, 2.003, 14.499], [4.179, 3.658, 22.34], [0.678, 8.907, 22.341], [9.43, 1.249, 20.331], [3.572, 8.149, 15.279], [4.037, 2.131, 12.574], [7.679, 8.906, 22.34], [8.176, 7.26, 15.695], [3.593, 3.818, 16.845], [5.845, 6.074, 18.114], [4.18, 8.906, 22.34], [2.408, 6.538, 18.225], [5.93, 9.224, 20.521], [5.927, 1.251, 20.331], [9.43, 9.223, 20.52], [9.87, 7.123, 16.858], [6.746, 7.394, 16.972], [0.408, 9.272, 16.349], [2.428, 7.756, 21.911], [4.176, 6.466, 22.278], [10.117, 0.803, 16.268], [9.43, 2.507, 21.913], [8.412, 5.096, 15.97], [4.18, 5.091, 20.81], [7.681, 3.657, 22.341], [7.682, 6.465, 22.281], [4.18, 1.217, 22.288], [9.454, 5.285, 17.814], [2.429, 3.976, 20.522], [4.036, 5.106, 18.679], [3.715, 0.157, 14.583], [9.43, 3.971, 20.518], [5.93, 2.506, 21.914], [9.43, 7.756, 21.912], [7.782, 0.23, 18.688], [0.679, 6.465, 22.285], [4.181, -0.156, 20.815], [2.423, 6.502, 20.327], [2.811, 5.686, 16.41], [0.68, 1.216, 22.286], [4.174, -0.106, 18.707], [7.08, 3.623, 15.494], [10.459, 2.342, 14.794], [2.431, 1.254, 20.332], [5.735, -0.305, 16.572], [9.381, 1.41, 18.13], [2.429, 2.508, 21.915], [0.572, 0.318, 18.647], [4.3, 7.562, 18.098], [2.456, 1.25, 18.231], [5.93, 3.974, 20.522], [5.93, 6.5, 20.329], [5.967, 1.001, 18.101], [7.644, 5.27, 18.7], [9.618, 3.278, 17.626], [4.395, 2.257, 17.882], [7.68, -0.159, 20.813], [0.679, 5.093, 20.811], [8.551, 2.368, 14.536], [5.672, 4.545, 16.653], [7.679, 1.215, 22.283], [0.681, -0.156, 20.814], [1.766, 8.213, 17.465], [7.682, 5.091, 20.811], [9.432, 6.499, 20.329], [5.929, 7.756, 21.911], [2.43, 9.228, 20.523], [1.799, 6.279, 13.868], [7.672, 8.135, 11.66], [3.308, 2.995, 15.124], [2.373, -0.038, 16.745], [4.176, 1.788, 14.296], [7.426, 0.383, 15.052], [6.393, 2.515, 12.126], [3.188, 6.427, 14.85], [1.891, 2.922, 17.466], [0.42, 1.283, 13.248]]}, "notes_on_the_results": {"known_limit": "Where our DFT code holds a lanthanide's 4f shell in the core, it uses pslibrary's PAW files with an added f projector. That projector was set by agreement with VASP, so a repeat in VASP isn't wholly independent. "}, "run_times": ["melt and quench of 2 cells with the learned potential PET-MAD, 64 runs (154 atoms): 1,965 to 4,939 s each on 4 vCPUs (AMD EPYC, Intel Xeon).", "r²SCAN relaxation in our DFT code, 126 runs (154 atoms): 100 to 594 s each on 16 vCPUs (AMD EPYC, Intel Xeon).", "HSE06 single point in our DFT code, 4 runs (154 atoms): 413 to 609 s each on 16 vCPUs (AMD EPYC)."]}